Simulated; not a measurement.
{"formula": "SrSi7P10", "space_group": "P1", "property": "point defect", "of": {"defect": "As on Si's site", "site": ["Si", "1a", 0.4197, 0.2963, 0.7406]}, "method": {"name": "HSE06 supercell at one k-point, with the atoms held where r²SCAN left them after a search in PBEsol, and corrected for its size", "program": "VASP 6.6.1, with our DFT code for the band gap and the permittivities, and pydefect 0.10.1 for the correction", "known_error": "Twenty donors' levels were 0.13 eV from measured ones on average, but the eight deeper than 0.1 eV were 0.3 off and the worst 1.2."}, "notes": ["Only the nearest neighbours are listed, so longer bonds may be left out."], "caution": "Some of these results are doubtful; see the notes after them.", "values": {"host_band_gap_eV": 1.36, "stable_charges": [1, 0], "transition_levels": [{"charges": "+1/0", "above_valence_band_eV": null, "below_conduction_band_eV": null}]}, "structure": {"cell": {"a": 6.185, "b": 8.095, "c": 8.193, "alpha": 106.77, "beta": 99.14, "gamma": 105.19}, "sites": [["Sr", "1a", -0.0001, 0.0031, 0.0009], ["Si", "1a", 0.0431, 0.8233, 0.4481], ["Si", "1a", 0.2342, 0.5837, 0.0865], ["Si", "1a", 0.4197, 0.2963, 0.7406], ["Si", "1a", 0.4875, 0.6384, 0.5226], ["Si", "1a", 0.5702, 0.0096, 0.363], ["Si", "1a", 0.6662, 0.3803, 0.1713], ["Si", "1a", 0.9501, 0.4617, 0.6196], ["P", "1a", 0.1027, 0.3513, 0.8182], ["P", "1a", 0.2136, 0.7252, 0.6468], ["P", "1a", 0.28, 0.092, 0.4569], ["P", "1a", 0.3508, 0.4269, 0.2509], ["P", "1a", 0.443, 0.8462, 0.081], ["P", "1a", 0.5452, 0.1608, 0.9139], ["P", "1a", 0.6722, 0.5546, 0.7285], ["P", "1a", 0.7579, 0.9046, 0.5586], ["P", "1a", 0.8392, 0.2518, 0.3473], ["P", "1a", 0.9161, 0.6389, 0.1644]], "relaxed_in": "r²SCAN", "starting_structure": "a calculated one from the Open Quantum Materials Database"}, "ground_state": {"method": "r²SCAN", "program": "our DFT code", "energy_above_hull_meV_per_atom": 0, "magnetic_order": "none"}, "notes_on_the_results": {"notes": ["Charges from +1 to −1 were calculated, in a supercell of 54 atoms whose images lie 9.5 Å apart. There, at one mean-value k-point, away from Γ, VASP relaxed twelve defect structures with PBEsol, and then, with r²SCAN, the best at each charge that the defect held. A relaxation stops, often at its first step in the second functional, once it is predicted to gain under 4 meV more in the first or 8 meV in the second, and that gain is counted. One that runs out of steps may have up to 50 meV left. The size correction (after Kumagai and Oba) uses a static permittivity of 14.8 to 19.0 by axis. Of three sites it is on the one that is lowest at a charge of +1, by 0.20 and 0.40 eV in PBEsol. Its other charges were started only there, and on another site its levels may differ. Of the seven sites that Si has, only three were calculated.", "VASP then ran HSE06 on three of the defect's structures and on the perfect cell, with the atoms held. Those are the states that were stable in r²SCAN or might become so, and the hybrid hasn't tested any other charge. The valence-band top is the perfect cell's highest level, moved by r²SCAN's step from its k-point to the true top, and the gap of 1.4 eV is HSE06's by our DFT code.", "A carrier is widely spread in the hybrid. In so small a cell its exchange with itself and the size correction then make its level too deep, so that isn't settled.", "A charge of −1 isn't counted, since its last carriers are probably the band's own, which only so small a cell holds near the defect.", "As the Fermi level rises through the gap, the defect's charge seems to go from +1 to 0, then −1. (+1/0) isn't settled, and came out 1.16 eV above the valence-band top and 0.20 eV below the conduction-band bottom. (0/−1) isn't settled, and came out 1.20 eV above the valence-band top and 0.16 eV below the conduction-band bottom.", "Counting from the valence-band top, the study from r²SCAN's energies, in the same gap, has (+1/0) at 1.16 eV.", "At a charge of +1, it has 4 P at 2.36 to 2.63 Å, where Si had 4 P at 2.19 to 2.30 Å, and one P atom has moved 0.7 Å away from the defect's site. At a charge of 0, with one unpaired electron and 50% of the atoms' spin on two P and one As, it has 4 P at 2.38 to 2.51 Å, where Si had 4 P at 2.19 to 2.30 Å. At a charge of −1, it has 4 P at 2.40 to 2.61 Å, where Si had 4 P at 2.19 to 2.30 Å.", "At a charge of 0 and −1 a carrier has a wide orbital, which in so small a cell gains up to 0.12 eV too much by exchange with itself, so it may be bound that much less.", "The remaining notes are on the crystal's structure and ground state.", "At its size, the gap in r²SCAN is typically 20 to 40% too narrow, by our tests, and can be under half the real one."]}, "run_times": {"this_property": ["Our DFT code, r²SCAN single point (18 atoms, 36 k-points): 31 s on 4 vCPUs (AMD EPYC).", "Our DFT code, HSE06 single point with band energies (18 atoms, 45 k-points, bands at 5 k-points): 3.4 min on 32 vCPUs (AMD EPYC).", "Our DFT code, r²SCAN single point with band energies (18 atoms, 60 k-points, bands at 4 k-points): 13 s on 16 vCPUs (AMD EPYC).", "Our DFT code, r²SCAN DFPT Γ-point phonons, permittivity and Born charges with their ground state (18 atoms, 80 k-points, further k-points of its own for the field's response): 3.3 min on 16 vCPUs (AMD EPYC).", "pydefect, finite-size charge corrections, 13 runs: 2 to 3 s each on 4 vCPUs, summing to 29 s.", "Its runs, timed or not, include those on the perfect crystal, and the semilocal search for the defect's structures."]}}